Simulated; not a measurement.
{"formula": "Sr2S", "space_group": "P4/nmm", "property": "Bader charges", "method": {"name": "r²SCAN+rVV10, with Bader's analysis of the density", "program": "our DFT code", "known_error": "In our tests on over 100 crystals, our DFT code's and VASP's mean charges of an element differed by 0.01 e in the median, and by about 0.3 e at most, in perchlorates, where our DFT code's match a calculation with all the electrons."}, "notes": ["A Bader charge is not an oxidation state: in a salt it's usually smaller, and in an alloy it also counts how the atoms share the space.", "Our own script averages the atoms' charges, and gives any maximum of the density on a bond between two like atoms of a non-metal or metalloid to those atoms."], "caution": "Some of these results are doubtful; see the notes after them.", "structure": {"origin_choice": 2, "cell": {"a": 4.271, "c": 11.941}, "sites": [["Sr", "2c", 0.25, 0.25, 0.1215], ["Sr", "2c", 0.25, 0.25, 0.6243], ["S", "2c", 0.25, 0.25, 0.3745]], "relaxed_in": "r²SCAN+rVV10", "starting_structure": "a calculated one from the Open Quantum Materials Database"}, "values": {"mean_charges_e": null}, "ground_state": {"method": "r²SCAN+rVV10", "program": "our DFT code", "energy_above_hull_meV_per_atom": 76, "magnetic_order": "ferromagnetic", "kind_of_order_is_decided_in_this_method": false}, "notes_on_the_results": {"notes": ["A run for this analysis departs from the ground state's: a moment differs by 0.18 μB. So one of the two isn't converged, or they are in different states. For that reason its figures, which follow, don't count as the crystal's values.", "Bader charges, in e, as each element's mean: S −1.58.", "The density has maxima away from the nuclei, whose 0.54 electrons per formula unit belong to no atom.", "Some are so faint that a small change of the density could remove them. Sr has +1.06 e with them and about +0.79 without, so its charge is not settled.", "The atoms' regions have mean volumes, in Å³, of: Sr 30.1 and S 36.9. They leave out 11% of the cell, where the density is under 0.001 electrons per bohr³ or belongs to no atom.", "The remaining notes are on the crystal's structure and ground state.", "The magnetic order is undecided, since the lowest states are too close to rank with confidence. DFT often gives a metal weak moments that the real one lacks, so this one's may not be real."]}, "run_times": {"this_property": ["Our DFT code, r²SCAN+rVV10 single point with Bader charges (6 atoms, 384 k-points, spin-polarised): 66 s on 4 vCPUs (AMD EPYC)."]}}